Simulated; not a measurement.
{"formula": "Cu2MgAlSe4", "space_group": "I-42m", "property": "plasma frequency and Fermi velocity", "method": {"name": "r²SCAN", "program": "The DFT code and BoltzTraP2 26.3.1", "known_error": "In our tests on 28 metals, its plasma frequencies missed the measured ones by 13% in the median and were mostly too high, most of all in the magnets Fe and FeSn, at 1.7 and 2.6 times the measured."}, "notes": ["BoltzTraP2 interpolated the bands from 114 irreducible k-points. The sums over the Fermi surface are at 300 K, without spin–orbit coupling. The plasma frequency is Drude's, unscreened. All electrons are taken to have one mean free path λ, which isn't calculated. Correlations that make electrons heavier are left out.", "These are the figures of the magnetic order that is given, and can change much with that order."], "caution": "The crystal's structure or ground state is in some doubt; see the notes after the results.", "values": {"plasma_frequency_eV": 2.15, "rms_fermi_velocity_1e5_m_per_s": 2.48, "resistivity_times_mean_free_path_1e-16_ohm_m2": 29.2, "lowest_plasma_frequency_eV": 1.66, "highest_plasma_frequency_eV": 2.36, "resistivity_times_mean_free_path_along_best_axis_1e-16_ohm_m2": 25.0, "resistivity_times_mean_free_path_along_worst_axis_1e-16_ohm_m2": 44.1, "spin_polarisation_of_current_percent": -40}, "structure": {"cell": {"a": 5.645, "c": 11.297}, "sites": [["Cu", "4d", 0, 0.5, 0.25], ["Mg", "2a", 0, 0, 0], ["Al", "2b", 0, 0, 0.5], ["Se", "8i", 0.2376, 0.2376, 0.3698]], "relaxed_in": "r²SCAN", "starting_structure": "a calculated one from the Alexandria database"}, "ground_state": {"method": "r²SCAN", "program": "dft", "energy_above_hull_meV_per_atom": 33, "magnetic_order": "ferromagnetic", "kind_of_order_is_decided_in_this_method": false}, "notes_on_the_results": {"notes": ["The plasma frequency is 2.36 eV in the ab plane and 1.66 along c, with a root mean square of 2.15.", "The resistivity times λ is 25.0 × 10⁻¹⁶ Ω m² in the ab plane and 44.1 along c, with a harmonic mean of 29.2.", "The mean plasma frequency is 1.18 eV for the majority spin and 1.80 eV for the minority spin, which add in squares. In these sums the two spins have 0.22 and 0.44 states per eV and atom, with root-mean-square velocities of 2.35 and 2.54 × 10⁵ m/s. With one relaxation time, the current's spin polarisation is 40%, in favour of the minority spin.", "The remaining notes are on the crystal's structure and ground state.", "The magnetic order is undecided, since the lowest states are too close to rank with confidence. DFT often gives a metal weak moments that the real one lacks, so this one's may not be real."]}, "run_times": {"this_property": ["r²SCAN single point with band energies, 3 runs (8 atoms, 600 k-points, spin-polarised): from 19 s (bands at 46 k-points) to 47 s (bands at 320 k-points) on 16 vCPUs (AMD EPYC), summing to 91 s.", "BoltzTraP2, band interpolation and Boltzmann transport, 2 runs (8 atoms, 6 bands): 5 s (46 irreducible k-points) and 5 s (114 irreducible k-points) on 4 vCPUs (AMD EPYC).", "Together these used 25 vCPU-minutes."]}}